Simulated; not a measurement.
{"formula": "Sr2CaCu", "space_group": "Cmcm", "property": "electric field gradients and quadrupole couplings", "method": {"name": "r²SCAN", "program": "dft", "known_error": "In our tests on 74 crystals, 83 quadrupole couplings of various elements lay typically 10% from the measured ones, and within 25% four times in five, though small ones can be far off."}, "notes": ["The gradients are for atoms at rest. Vzz is the tensor's principal value of largest size. A coupling is the size of eQVzz/h, for the isotope's tabulated quadrupole moment Q (Stone, IAEA, INDC(NDS)-0833, 2021)."], "caution": "Some of these results are doubtful; see the notes after them.", "structure": {"cell": {"a": 4.138, "b": 13.882, "c": 10.686}, "sites": [["Sr", "8f", 0, 0.1404, 0.0711], ["Ca", "4c", 0, 0.4073, 0.25], ["Cu", "4c", 0, 0.7553, 0.25]], "relaxed_in": "r²SCAN", "starting_structure": "a calculated one from the Alexandria database"}, "values": {"sites": {"Sr": {"Vzz_1e21_V_per_m2": -1.4, "asymmetry": 0.58, "isotope": "87Sr", "quadrupole_coupling_size_MHz": 10.3, "highest_NQR_line_MHz": 1.68}, "Ca": {"Vzz_1e21_V_per_m2": 1.17, "asymmetry": 0.03, "isotope": "43Ca", "quadrupole_coupling_size_MHz": 1.15, "highest_NQR_line_MHz": 0.247}, "Cu": {"Vzz_1e21_V_per_m2": -2.75, "asymmetry": 0.64, "Vzz_axis": "along c", "isotope": "63Cu", "quadrupole_coupling_size_MHz": 14.6, "highest_NQR_line_MHz": 7.8}}}, "ground_state": {"method": "r²SCAN", "program": "dft", "energy_above_hull_meV_per_atom": 71, "magnetic_order": "none"}, "notes_on_the_results": {"notes": ["By Löwdin's projections, Cu's d orbitals hold 9.78 electrons, and dxy + dx²−y² − (dxz + dyz)/2 − dz² is 0.00, with z along the axis of Vzz. These counts move charge from anions to cations, so they compare only between sites with like neighbours, and to about 0.03 electron. A positive imbalance makes Vzz more positive, but uneven p orbitals, which aren't counted, often outweigh it.", "At Sr and Ca, a coarser mesh of k-points may change the gradient by up to a quarter, or by 0.04 × 10²¹ V/m² where it is small.", "The remaining notes are on the crystal's structure and ground state.", "No moments are counted, by the atomic spheres and the net moment, but the run that gives the ground state's energy is spin-polarised, which the real crystal may not be. Its spin density's absolute value adds up to 0.22 μB per atom. Other results here may be for a state without spin."]}, "run_times": {"this_property": ["r²SCAN single point with electric field gradients, 2 runs (8 atoms): 12 s (600 k-points) and 26 s (1,280 k-points) on 16 vCPUs (AMD EPYC).", "r²SCAN single point (8 atoms, 288 k-points, spin-polarised): 7.0 min on 16 vCPUs (AMD EPYC).", "Together these used 2.0 vCPU-hours."]}}